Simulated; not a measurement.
{"formula": "Mg3Rh4Si", "space_group": "R-3m", "property": "relaxed structure and formation energy", "method": {"name": "r²SCAN", "program": "dft", "known_error": "On alloys and other crystals with few anions or none in our tests, it missed measured formation enthalpies by 0.05 eV per atom and volumes by 1.5% on average. Its competing phases and elements may have used any of our builds. Put on one zero, their energies agreed within 0.13 meV per atom in nine of ten, but about one magnetic run in fifty ended in another state."}, "notes": ["A learned potential took the relaxation's first steps, and DFT finished it. No distortion of lower symmetry was looked for, except any that an order of spins or orbitals brings, so the crystal may be unstable against one.", "The hull is built from a list of measured and predicted phases of these elements, in the same method. Most of those were relaxed by a learned potential and then loosely by DFT, which in a few left the potential's cell as it was.", "In our tests the cohesive energies of 22 transition metals missed by 0.4 eV per atom on average, and a compound carries its elements' errors in proportion.", "The states at the Fermi level are averaged over about 0.1 eV.", "A label such as Mg1 counts that element's sites, in the structure's order.", "The formation energy is relative to hcp Mg, fcc Rh and diamond Si."], "values": {"formation_energy_eV_per_atom": -0.703, "energy_above_hull_meV_per_atom": 0, "cohesive_energy_eV_per_atom": 4.65, "band_gap_eV": 0.0, "states_at_fermi_level_per_eV_per_atom": 0.29, "unenhanced_sommerfeld_coefficient_mJ_per_K2_per_mol_of_atoms": 0.69, "density_g_per_cm3": 7.66, "volume_Å3_per_atom": 13.9, "magnetic_order": "none", "dimensions_of_bonding": 3, "is_polar": false, "nearest_neighbours_Å": {"Rh–Si": 2.47, "Mg–Rh": 2.56}, "neighbours": {"Mg1": "8 Rh (6 at 2.68 and 2 at 2.72 Å) and 6 Mg at 3.00 Å", "Mg2": "8 Rh at 2.56 to 2.70 Å and 3 Mg at 3.00 Å", "Rh1": "5 Mg (1 at 2.56, 3 at 2.69 and 1 at 2.72 Å), 3 Si at 2.59 Å and 6 Rh (3 at 2.91 and 3 at 3.01 Å)", "Rh2": "1 Si at 2.47 Å, 7 Mg (3 at 2.57, 3 at 2.68 and 1 at 2.70 Å) and 3 Rh at 3.01 Å", "Si": "8 Rh (2 at 2.47 and 6 at 2.59 Å) [cube]"}, "shortest_distances_of_other_pairs_Å": {"Mg–Si": 3.06}, "lowest_mixture_of_other_formulas": [{"formula": "Mg2Rh3Si", "space_group": "Cmmm", "share_of_atoms": 0.5, "formation_energy_eV_per_atom": -0.768, "structure_is_from": "Alexandria"}, {"formula": "Mg5Rh6Si", "space_group": "Cmmm", "share_of_atoms": 0.5, "formation_energy_eV_per_atom": -0.632, "structure_is_from": "Alexandria"}], "energy_above_that_mixture_meV_per_atom": -3}, "structure": {"cell": {"a": 4.293, "c": 20.903}, "sites": [["Mg", "3a", 0, 0, 0], ["Mg", "6c", 0, 0, 0.2528], ["Rh", "6c", 0, 0, 0.1301], ["Rh", "6c", 0, 0, 0.382], ["Si", "3b", 0, 0, 0.5]], "relaxed_in": "r²SCAN", "before_relaxation": {"source": "a guess, made by putting other elements into another crystal's structure, and relaxing or resizing it with learned potentials", "space_group": "R-3m", "cell": {"a": 4.289, "c": 20.918}, "sites": [["Mg", "3a", 0, 0, 0], ["Mg", "6c", 0, 0, 0.2531], ["Rh", "6c", 0, 0, 0.1303], ["Rh", "6c", 0, 0, 0.3821], ["Si", "3b", 0, 0, 0.5]]}}, "notes_on_the_results": {"notes": ["Another structure of this formula, one from Alexandria in space group I4/mmm, lies 5 meV per atom above the crystal, which counts as a tie, and has nearly the same volume.", "The relaxed crystal is itself among the listed phases, one built by analogy with a form of Mg₃Rh₄Sb.", "No lower state came from starting with parallel spins.", "Its electrons could fill whole bands, but these overlap the next by at least 1.86 eV."]}, "run_times": {"relaxation_and_ground_state": ["The learned potential PET-MAD, first guess at the structure, which DFT may not use (8 atoms): 12 s on 4 vCPUs (AMD EPYC).", "r²SCAN single point, 5 runs (8 atoms): from 6 s (256 k-points, light settings) to 16 s (864 k-points) on 4 vCPUs (AMD EPYC), summing to 55 s.", "r²SCAN relaxation (8 atoms, 392 k-points, 4 steps): 13 s on 4 vCPUs (AMD EPYC).", "r²SCAN single point with band energies (8 atoms, 500 k-points, bands at 213 k-points): 6 s on 16 vCPUs (AMD EPYC).", "Together these used 6.9 vCPU-minutes."]}}